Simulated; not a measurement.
{"formula": "LaFeGa2", "space_group": "Cmcm", "property": "Bader charges", "method": {"name": "r²SCAN, with Bader's analysis of the density", "program": "our DFT code", "known_error": "In our tests on over 100 crystals, our DFT code's and VASP's mean charges of an element differed by 0.01 e in the median, and by about 0.3 e at most, in perchlorates, where our DFT code's match a calculation with all the electrons."}, "notes": ["A Bader charge is not an oxidation state: in a salt it's usually smaller, and in an alloy it also counts how the atoms share the space.", "Our own script averages the atoms' charges, and gives any maximum of the density on a bond between two like atoms of a non-metal or metalloid to those atoms.", "Electrons between the atoms, as in an electride, count as an atom's unless the density has a maximum there.", "The remaining notes are on the crystal's structure and ground state.", "r²SCAN puts the magnetic metals Cr, Fe and Co too low in energy beside many of their compounds, so one that has been made can seem unstable, most of all where that element is among its competing phases.", "r²SCAN can give a metal moments that are too large, or that the real one lacks, and can choose the wrong order."], "caution": "The crystal's structure or ground state is in some doubt; see the notes after the results.", "values": {"mean_charges_e": {"La": 1.38, "Fe": -0.26, "Ga": -0.56}, "mean_basin_volumes_Å3": {"La": 23.3, "Fe": 16.2, "Ga": 20.9}}, "structure": {"cell": {"a": 4.122, "b": 11.406, "c": 6.926}, "sites": [["La", "4c", 0, 0.0627, 0.25], ["Fe", "4c", 0, 0.7857, 0.25], ["Ga", "8f", 0, 0.3415, 0.06]], "relaxed_in": "r²SCAN", "starting_structure": "a guess, made by putting other elements into a known structure and scaling its cell"}, "ground_state": {"method": "r²SCAN", "program": "our DFT code", "energy_above_hull_meV_per_atom": 247, "magnetic_order": "antiferromagnetic"}, "notes_on_the_results": {"notes": ["The remaining notes are on the crystal's structure and ground state.", "Another structure of this formula, one built by analogy with a form of LaNiGa₂, in space group Cmmm, lies 83 meV per atom below the crystal."]}, "run_times": {"this_property": ["Our DFT code, r²SCAN single point with Bader charges (16 atoms, 270 k-points, spin-polarised): 50 s on 16 vCPUs (Intel Xeon)."]}}